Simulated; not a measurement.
{"formula": "ScHfIrPd", "space_group": "F-43m", "property": "orbital make-up of the electronic states", "method": {"name": "r²SCAN, with Löwdin's projections of the states", "program": "our DFT code", "known_error": "In our tests on 61 crystals, our DFT code and VASP agreed within 0.05 eV on a centre and 1 point on a share nine times in ten, but another choice of orbitals often changes a share by 10 to 60% of itself, and typically moves a centre by 0.1 eV, or by 0.3 for an early metal's d and 0.7 for a metal's p."}, "notes": ["Our DFT code projects the states on free atoms' orbitals, made orthogonal by Löwdin's method, and our own script averages over energy, so counts and shares are approximate.", "A shell's centre is the mean energy of the middle 80% of its filled states, over all its element's atoms, and its marks are the means around their 10% and 90% points. Its count includes its share of the bonds, so a formally empty shell has one too.", "Energies are from the Fermi level, and states are counted down to −12 eV, or −17 for Sc 3d and Hf 5d. A shell may have gaps between its marks, so its centre is a mean and needn't be a level. Weight in a distant band can pull a mark far out, and the centre too.", "Densities of states are of both spins, and are converged to about 5%, except beside narrow peaks and in dips. Those at the Fermi level are averaged over about 0.1 eV, so beside a steep edge they take in its tail.", "The rest of the states lies in shells that aren't named, such as most elements' outer s, or in no orbital, as between the atoms. Most metals' empty p shells aren't projected on, so their neighbours' counts and shares take in part of that weight.", "The d shell of Sc is wide enough to take in part of the neighbours' states, so its weight in the filled states and at the Fermi level can be too high.", "These states are calculated without spin–orbit coupling, which would split Hf 5d and Ir 5d."], "structure": {"cell": {"a": 6.537}, "sites": [["Sc", "4a", 0, 0, 0], ["Hf", "4b", 0.5, 0.5, 0.5], ["Ir", "4c", 0.25, 0.25, 0.25], ["Pd", "4d", 0.75, 0.75, 0.75]], "relaxed_in": "r²SCAN", "starting_structure": "a calculated one from the Alexandria database"}, "values": {"filled_shells": {"Sc 3d": {"electrons_per_atom": 1.8, "centre_eV": -2.98, "lower_mark_eV": -5.2, "upper_mark_eV": -0.4}, "Hf 5d": {"electrons_per_atom": 2.9, "centre_eV": -3.23, "lower_mark_eV": -5.2, "upper_mark_eV": -0.5}, "Ir 5d": {"electrons_per_atom": 8.0, "centre_eV": -3.39, "lower_mark_eV": -4.8, "upper_mark_eV": -2.1}, "Pd 4d": {"electrons_per_atom": 9.2, "centre_eV": -3.99, "lower_mark_eV": -5.1, "upper_mark_eV": -2.3}}, "states_at_the_fermi_level_per_eV_per_atom": 0.56, "mean_states_per_eV_per_atom_in_ranges_from_the_fermi_level": {"−1.5 to 0 eV": 0.41, "−0.3 to 0 eV": 0.53, "0 to 0.3 eV": 0.68, "0 to 1.5 eV": 0.93}, "shares_at_the_fermi_level_percent": {"Hf 5d": 31, "Sc 3d": 25, "Pd 4d": 12, "Ir 5d": 11, "the rest": 21}, "states_at_the_fermi_level_per_eV_per_atom_of_its_element": {"Sc 3d": 0.56, "Hf 5d": 0.7, "Ir 5d": 0.25, "Pd 4d": 0.27}}, "ground_state": {"method": "r²SCAN", "program": "our DFT code", "energy_above_hull_meV_per_atom": 29, "magnetic_order": "none"}, "repeats": [{"of": "the analysis of the shells", "report": ["Our own script projected VASP's r²SCAN states of our DFT code's structure on free atoms' orbitals, made orthogonal by Löwdin's method, so counts and shares are approximate.", "Filled states per atom, of the shells that this analysis covers, with their centre, and in brackets their mean energies around the 10% and the 90% mark: Sc 3d, 1.8 electrons at −2.99 eV (−5.16 to −0.42); Hf 5d, 2.9 electrons at −3.23 eV (−5.17 to −0.50); Ir 5d, 8.0 electrons at −3.39 eV (−4.84 to −2.13); Pd 4d, 9.2 electrons at −3.98 eV (−5.07 to −2.25).", "Energies are from the Fermi level, and states are counted down to −12 eV, or −17 for Sc 3d and Hf 5d. A shell may have gaps between its marks, and a little weight in a distant band can pull either one far out. The d shell of Sc is wide enough to take in part of its neighbours' states, so its count can be too high."]}, {"of": "the analysis of the Fermi level", "report": ["Our own script projected VASP's r²SCAN states of our DFT code's structure on free atoms' orbitals, made orthogonal by Löwdin's method, so counts and shares are approximate.", "States at the Fermi level, per eV and per atom of each element: Sc 3d 0.565, Hf 5d 0.718, Ir 5d 0.253 and Pd 4d 0.275. So the states there are 25% Sc 3d, 31% Hf 5d, 11% Ir 5d, 12% Pd 4d and 21% in other orbitals. The d shell of Sc is wide enough to take in part of its neighbours' states, so its share can be too high.", "All the states, of both spins, per eV and atom: 0.570 at the Fermi level. Below it they average 0.532 over 0.3 eV and 0.411 over 1.5 eV, and above it 0.683 and 0.930.", "Within 1.5 eV of the Fermi level, and averaged over about 0.1 eV, that density is highest (1.28) at the upper end of that range. It is lowest (0.23) at −1.10 eV."]}], "notes_on_the_results": {"notes": ["Within 1.5 eV of the Fermi level the density of states, per eV and atom and averaged over about 0.1 eV, is highest (1.28) at the upper end of that range. Within 1.5 eV of the Fermi level it is lowest (0.23) at −1.10 eV."]}, "run_times": {"this_property": ["Our DFT code, r²SCAN single point with density of states (4 atoms, 10×10×10 k-mesh, 17×17×17 k-mesh for the density of states): 23 s on 4 vCPUs (AMD EPYC)."]}}